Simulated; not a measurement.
{"formula": "Mg17AuAl11", "space_group": "Cm", "property": "orbital make-up of the electronic states", "method": {"name": "r²SCAN, with Löwdin's projections of the states", "program": "our DFT code", "known_error": "In our tests on 61 crystals, our DFT code and VASP agreed within 0.05 eV on a centre and 1 point on a share nine times in ten, but another choice of orbitals often changes a share by 10 to 60% of itself, and typically moves a centre by 0.1 eV, or by 0.3 for an early metal's d and 0.7 for a metal's p."}, "notes": ["Our DFT code projects the states on free atoms' orbitals, made orthogonal by Löwdin's method, and our own script averages over energy, so counts and shares are approximate.", "A shell's centre is the mean energy of the middle 80% of its filled states, over all its element's atoms, and its marks are the means around their 10% and 90% points. Its count includes its share of the bonds, so a formally empty shell has one too.", "Energies are from the Fermi level, and states are counted down to −12 eV, or −17 for Al 3p. A shell may have gaps between its marks, so its centre is a mean and needn't be a level. Weight in a distant band can pull a mark far out, and the centre too.", "Densities of states are of both spins, and are converged to about 5%, except beside narrow peaks and in dips. Those at the Fermi level are averaged over about 0.1 eV, so beside a steep edge they take in its tail.", "These states are calculated without spin–orbit coupling, which would split Au 5d."], "caution": "Some of these results are doubtful; see the notes after them.", "values": {"filled_shells": {"Au 5d": {"electrons_per_atom": 9.7, "centre_eV": -5.57, "lower_mark_eV": -6.1, "upper_mark_eV": -4.3}, "Al 3p": {"electrons_per_atom": 3.1, "centre_eV": -3.21, "lower_mark_eV": -6.5, "upper_mark_eV": -0.8}}, "states_at_the_fermi_level_per_eV_per_atom": 0.32, "mean_states_per_eV_per_atom_in_ranges_from_the_fermi_level": {"−1.5 to 0 eV": 0.34, "−0.3 to 0 eV": 0.34, "0 to 0.3 eV": 0.33, "0 to 1.5 eV": 0.4}, "shares_at_the_fermi_level_percent": {"Al 3p": 37, "Au 5d": 1, "the rest": 63}, "states_at_the_fermi_level_per_eV_per_atom_of_its_element": {"Au 5d": 0.064, "Al 3p": 0.31}}, "structure": {"cell": {"a": 10.43, "b": 14.712, "c": 9.031, "beta": 125.21}, "sites": [["Mg", "2a", 0, 0, 0], ["Mg", "2a", 0.002, 0, 0.6559], ["Mg", "2a", 0.322, 0, 0.7162], ["Mg", "2a", 0.3452, 0, 0.3434], ["Mg", "2a", 0.6079, 0, 0.2948], ["Mg", "4b", 0.0165, 0.3022, 0.3183], ["Mg", "4b", 0.0445, 0.3599, 0.0015], ["Mg", "4b", 0.2016, 0.1994, 0.6856], ["Mg", "4b", 0.3284, 0.3283, 0.0016], ["Mg", "4b", 0.3439, 0.3413, 0.4012], ["Mg", "4b", 0.4494, 0.1548, 0.6083], ["Au", "2a", 0.6348, 0, 0.8271], ["Al", "2a", 0.8136, 0, 0.1802], ["Al", "4b", 0.0935, 0.0925, 0.3674], ["Al", "4b", 0.1845, 0.1829, 0.1859], ["Al", "4b", 0.2273, 0.4087, 0.6398], ["Al", "4b", 0.2775, 0.0905, 0.0006], ["Al", "4b", 0.498, 0.3167, 0.8147]], "relaxed_in": "r²SCAN", "starting_structure": "a calculated one from the Materials Project"}, "ground_state": {"method": "r²SCAN", "program": "our DFT code", "energy_above_hull_meV_per_atom": 5, "magnetic_order": "none"}, "notes_on_the_results": {"notes": ["Within 1.5 eV of the Fermi level the density of states, per eV and atom and averaged over about 0.1 eV, is highest (0.45) at +0.60 eV. Within 1.5 eV of the Fermi level it is lowest (0.25) at −0.35 eV.", "The rest of the states lies in shells that aren't named, such as most elements' outer s, or in no orbital, as between the atoms. At the Fermi level it is so large that the named shells are a poor description. Most metals' empty p shells aren't projected on, so their neighbours' counts and shares take in part of that weight."]}, "run_times": {"this_property": ["Our DFT code, r²SCAN single point with density of states (29 atoms, 5×5×5 k-mesh, 9×9×9 k-mesh for the density of states): 3.2 min on 16 vCPUs (AMD EPYC)."]}}